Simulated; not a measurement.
{"formula": "RbAsSe2", "space_group": "C2/c", "property": "band gap under pressure", "method": {"name": "r²SCAN+rVV10, from cells of slightly less and more volume with the shape and atoms relaxed, at 0 K", "program": "dft", "known_error": "In our tests of r²SCAN on nine mostly stiff crystals without moments, the gap's dE/d ln V was on average 1.0 eV from the measured one and its dE/dP 7 meV per GPa, though a soft crystal's error per GPa can be many times that."}, "notes": ["The remaining notes are on the crystal's structure and ground state.", "The gap in r²SCAN+rVV10 is typically 20 to 30% too narrow, by our tests."], "caution": "Some of these results are doubtful; see the notes after them.", "values": {"gap_slope_with_pressure_meV_per_GPa": -25.4, "gap_slope_with_log_volume_eV": 0.4, "least_direct_gap_slope_with_log_volume_eV": 0.5, "hydrostatic_bulk_modulus_GPa": 15.8}, "structure": {"cell": {"a": 23.221, "b": 9.885, "c": 9.393, "beta": 102.15}, "sites": [["Rb", "4e", 0, 0.0112, 0.25], ["Rb", "4e", 0, 0.4666, 0.25], ["Rb", "8f", 0.2001, 0.0793, 0.3315], ["As", "8f", 0.1077, 0.2983, 0.6503], ["As", "8f", 0.1523, 0.3574, 0.0479], ["Se", "8f", 0.0569, 0.2774, 0.9952], ["Se", "8f", 0.1031, 0.0803, 0.5586], ["Se", "8f", 0.1494, 0.4061, 0.4608], ["Se", "8f", 0.1958, 0.2804, 0.8469]], "relaxed_in": "r²SCAN+rVV10", "starting_structure": "a measured one from the Crystallography Open Database"}, "ground_state": {"method": "r²SCAN+rVV10", "program": "dft", "energy_above_hull_meV_per_atom": 0, "band_gap_eV": 1.9, "magnetic_order": "none"}, "notes_on_the_results": {"notes": ["With 2% less and more volume (steps of 0.02 in ln V), and the shape and atoms relaxed, the pressure changes by +0.34 and −0.30 GPa, which is a bulk modulus of 15.8 GPa. Each 1% of volume changes a by 0.36%, b by 0.33% and c by 0.33%, and the angles too.", "The r²SCAN+rVV10 gap changes by −7 meV when squeezed and by +9 meV when stretched, so dE/d ln V is 0.40 eV and dE/dP is −25.4 meV per GPa.", "The least direct gap changes by −10 meV when squeezed and by +10 meV when stretched, so its dE/d ln V is 0.50 eV and its dE/dP is −31.3 meV per GPa.", "A slope of under 1 eV in the volume is within the method's error, so even its sign is unsure."]}, "run_times": {"this_property": ["r²SCAN+rVV10 relaxation in a fixed cell, 7 runs (32 atoms, 48 k-points): from 63 s (4 steps) to 3.2 min (7 steps) on 16 vCPUs (Intel Xeon), summing to 15 min.", "r²SCAN+rVV10 single point with band energies, 3 runs (32 atoms): from 38 s to 66 s (both of those: 9 k-points, bands at 30 k-points) on 16 vCPUs (Intel Xeon), summing to 2.7 min.", "Together these used 4.8 vCPU-hours."]}}